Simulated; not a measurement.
{"formula": "YIrAl4Si2", "space_group": "P4/mmm", "property": "Mössbauer parameters", "of": {"nucleus": "193Ir"}, "method": {"name": "r²SCAN", "program": "dft", "known_error": "These runs use's own PAW data, which differ from the ground state's."}, "notes": ["Spin–orbit coupling is left out, which can move the gradients at and beside Ir. In our tests it moved some heavy elements' by next to nothing, and Bi's in Bi₂Se₃ by over half."], "structure": {"cell": {"a": 4.169, "c": 8.133}, "sites": [["Y", "1a", 0, 0, 0], ["Ir", "1b", 0, 0, 0.5], ["Al", "4i", 0, 0.5, 0.3325], ["Si", "2h", 0.5, 0.5, 0.141]], "relaxed_in": "r²SCAN", "starting_structure": "a guess, made by putting other elements into another crystal's structure, and relaxing or resizing it with learned potentials"}, "values": {"sites": {"Ir": {"isomer_shift_mm_per_s": 1.17, "quadrupole_splitting_mm_per_s": 1.92, "Vzz_1e21_V_per_m2": 12.5, "asymmetry": 0, "Vzz_axis": "along c"}}}, "ground_state": {"method": "r²SCAN", "program": "dft", "energy_above_hull_meV_per_atom": 26, "magnetic_order": "none"}, "notes_on_the_results": {"notes": ["The parameters are for atoms at rest. Velocities are for the γ ray of 73 keV. The splitting has the sign of eQVzz, for the ground level's tabulated quadrupole moment Q of +751 mb (Stone, IAEA, INDC(NDS)-0833, 2021).", "By Löwdin's projections in the DFT code, Ir's d orbitals hold 8.28 electrons, and dxy + dx²−y² − (dxz + dyz)/2 − dz² is 0.00, with z along the axis of Vzz. These counts move charge from anions to cations, so they compare only between sites with like neighbours, and to about 0.03 electron. A positive imbalance makes Vzz more positive, but uneven p orbitals, which aren't counted, often outweigh it.", "The isomer shift is against Ir metal, from the density at the nucleus by a straight line that is fitted to the measured shifts of 7 sites. So few sites make the known error itself unsure, and five of them are complex ions, which we calculated in salts of our own choice."]}, "run_times": {"this_property": ["r²SCAN single point with electric field gradients (8 atoms, 2,744 k-points): 23 s on 4 vCPUs (Intel Xeon).", "r²SCAN single point with electric field gradients on a coarser k-mesh as a check (8 atoms, 1,280 k-points): 12 s on 4 vCPUs (Intel Xeon).", "r²SCAN single point (8 atoms, 576 k-points): 12 s on 4 vCPUs (AMD EPYC).", "Together these used 3.1 vCPU-minutes."]}}